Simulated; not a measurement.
{"formula": "NaZr2TiF11", "space_group": "C2/m", "property": "Bader charges", "method": {"name": "r²SCAN+U (U = 1.4 eV on Ti), with Bader's analysis of the density", "program": "our DFT code", "known_error": "In our tests on over 100 crystals, our DFT code's and VASP's mean charges of an element differed by 0.01 e in the median, and by about 0.3 e at most, in perchlorates, where our DFT code's match a calculation with all the electrons."}, "notes": ["A Bader charge is not an oxidation state: in a salt it's usually smaller, and in an alloy it also counts how the atoms share the space.", "Our own script averages the atoms' charges, and gives any maximum of the density on a bond between two like atoms of a non-metal or metalloid to those atoms.", "The remaining notes are on the crystal's structure and ground state.", "In our tests on five chlorides and bromides, the gap in r²SCAN with a U was up to 1.5 eV too narrow. We have tested no fluoride, whose gap may be several eV too narrow.", "r²SCAN+U can choose the wrong magnetic order, or give one to a crystal that really has none."], "caution": "The crystal's structure or ground state is in some doubt; see the notes after the results.", "structure": {"cell": {"a": 9.239, "b": 6.81, "c": 7.855, "beta": 116.3}, "sites": [["Na", "2a", 0, 0, 0], ["Zr", "4i", 0.4984, 0, 0.7679], ["Ti", "2c", 0, 0, 0.5], ["F", "2d", 0, 0.5, 0.5], ["F", "4g", 0, 0.3304, 0], ["F", "4i", 0.2531, 0, 0.6478], ["F", "4i", 0.2652, 0, 0.1075], ["F", "8j", 0.0122, 0.2087, 0.3037]], "relaxed_in": "r²SCAN+U (U = 1.4 eV on Ti)", "starting_structure": "a calculated one from the Materials Project"}, "values": {"mean_charges_e": {"Na": 0.92, "Zr": 2.89, "Ti": 1.75, "F": -0.77}, "mean_basin_volumes_Å3": {"Na": 8.5, "Zr": 9.6, "Ti": 11.0, "F": 16.1}}, "ground_state": {"method": "r²SCAN+U", "program": "our DFT code", "energy_above_hull_meV_per_atom": 12, "magnetic_order": "ferromagnetic", "kind_of_order_is_decided_in_this_method": false}, "notes_on_the_results": {"notes": ["The basins leave out 2% of the cell, where the density is under 0.001 electrons per bohr³.", "The remaining notes are on the crystal's structure and ground state.", "The magnetic order is undecided, since the lowest states are too close to rank with confidence.", "The gap depends on the order: in r²SCAN+U and on the same k-points, another state, with opposed spins and no net moment, has a gap that is 0.08 eV wider."]}, "run_times": {"this_property": ["Our DFT code, r²SCAN+U single point with Bader charges (15 atoms, 192 k-points, spin-polarised): 26 s on 16 vCPUs (AMD EPYC)."]}}